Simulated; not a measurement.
{"property": "core-level binding energies and their shifts (XPS)", "surface": "bare NiSi(010), in the setting Pnma, whose b is the shortest axis", "species": "EtSH (ethanethiol), after a reaction on the surface. It is split into C2H5S (bonded to the surface's Si) and H (bonded to the surface's Si). Within the adsorbate 1 S–H bond opened.", "structure_from": "r²SCAN+rVV10 in our DFT code relaxed it, after a search with a learned potential. That search was for the whole adsorbate and met this product on the way, so other products may lie lower, and the barrier to it wasn't calculated. In that functional it lies at -2.36 eV from the clean slab and the free adsorbate.", "series": ["Core levels of the products of the adsorption of H2S and the thiols, RSH, on bare NiSi(010), in the setting Pnma, whose b is the shortest axis, changing the group R", "Core levels of the products of the adsorption of ethyl compounds, EtX, on bare NiSi(010), in the setting Pnma, whose b is the shortest axis, changing the head group X", "Core levels of the products of the adsorption of EtSH on bare silicides and aluminides, changing the compound"], "slab": "The slab was cut from the bulk crystal, with 5 atomic layers. The lowest 2 are held at the bulk's places. Here its cell has 40 Ni, 40 Si, 2 C, S and 6 H in all, on 1.13 nm², which makes 0.89 of the added species per nm². This five-layer slab takes a (1×2) distortion of up to 0.5 Å, which is calculated and not a measured one, and an adsorbate can change it. The clean face is metastable, as a rearranged form of a slab of 80 atoms lies about 0.1 eV lower in r²SCAN+rVV10.", "definition": "A binding energy is the energy that takes one electron out of that atom's core shell, with the other electrons relaxed and the nuclei held, as in the main line of an X-ray photoelectron spectrum (XPS). It counts from the Fermi level. For a shift from a gas, the clean face's work function is added. A shift is this line less the other, so that a positive one is a higher binding energy. Its initial-state part is the change in the depth of the shell's Kohn–Sham level without a hole, and its final-state part is the rest, which is negative where the hole is better screened. Satellites, multiplets and vibrations are left out.", "method": "Plane-wave PAW DFT in VASP 6.6.1, in r²SCAN, RPBE and PBEsol, all on that one structure, with a cutoff of 450 eV, real-space projectors, Gaussian smearing of 0.15 eV, a shifted 3×3 mesh, and the Coulomb kernel cut off across the vacuum. The PAW files are Ni, Si_GW, C, S_GW and H. Each energy is the difference of two self-consistent total energies, with and without the hole (ΔSCF). The hole is spherical and has no spin, and the rest of the core is frozen. The runs have no spin. The electron goes to the Fermi level. Our own classical correction, for a charge and its mirror image with the calculated dipole, takes out the repulsion of the hole's periodic images. Charges are Bader's, from critic2, and count the hole's own. They're only a rough guide to a shift, since a hole makes its atom's basin swell, and the border between two atoms of one element moves easily. So a species' gain of Bader electrons overstates what the hole draws from the slab, most of all where its atom is bonded to the surface. A bond here is a distance within about 0.4 Å of the sum of two covalent radii.", "scale": "The calculation gives only differences, so each functional is made to match one measured line of each element, which no shift depends on: S 2p3/2 at 170.2 eV in H2S gas (as given by Jolly, 1980); C 1s at 290.84 eV in CH4 gas (as given by Wang and Chong, 2025); Si 2p3/2 at 107.1 eV in SiH4 gas (our estimate from the 107.3 eV that Ozaki et al., 2016 give for Si 2p, which we take for the doublet's centre); Ni 2p3/2 at 852.8 eV from the Fermi level in NiAl (as given by Hsu et al., 1988).", "known_errors": "Our lab check was on faces of metals, clean and with atoms or small molecules. r²SCAN missed 19 measured shifts of the substrate's own top atoms by 0.07 eV on average, or 20% of their mean size (RPBE by 0.06 eV and PBEsol by 0.06 eV), and by 0.1 at most, and had the right sign in 15 of the 15 of 0.2 eV or more. It missed 34 binding energies by 0.20 eV on average, or 0.05% (RPBE by 0.26 eV and PBEsol by 0.27 eV), and by 0.7 at most. In a change of those from one species or surface to another it missed by 0.29 eV, or 23% of the changes' mean size. That met our own marks. It had no case like this one, with such a species on this sort of substrate, so these values' errors may be larger. The scale of Ni is set in a metallic crystal, and carries over to other materials less well. On such scales r²SCAN's binding energies of gases were off from measurements by -0.1 to +0.1 eV for Sn, -1.2 to -0.3 eV for Ti, -1.1 to -0.3 eV for Cr, +0.3 to +0.4 eV for Fe and +0.2 to +0.9 eV for Co (at most 0.3%), and no other element was tested. A distance between such a line and another element's has that error too, and shifts between like compounds should be surer. On the molecules by which we chose the PAW files, r²SCAN's shifts differed on average from those of all-electron PySCF, whose whole core relaxes, by 0.29 eV for S (6%; 6 molecules; 0.05 eV in the final-state part alone), 0.05 eV for C (1%; 10 molecules; 0.03 eV in the final-state part alone), 0.18 eV for Si (7%; 6 molecules; 0.11 eV in the final-state part alone) and 0.08 eV for Ni (8%; 3 molecules; 0.23 eV in the final-state part alone). In tests on Al, Cu or Ru, a line moved by 0.02 eV on average and 0.07 at most with the holes twice as far apart, at the same coverage (6 holes, in PBEsol); by 0.01 eV on average and 0.02 at most with a finer k-mesh (6 holes, in PBEsol); by 0.04 eV on average and 0.14 at most with a cutoff of 600 eV and exact projectors (6 holes, in r²SCAN). At the top of a tall species the holes' distance moved one by 0.11 eV. No thicker slab of a metal was tested. No shift of a surface species from a free molecule was checked against measurements, and such a one also has the error of the face's vacuum level. The lines are for this coverage, and include the field of the species in the other cells. In three PBEsol tests outside metals, a quarter of the coverage moved a line by 0.14 to 0.37 eV, or 14 to 27% of the species' change to the vacuum level. A line also depends on its structure: bonds 0.02 Å shorter moved one molecule's Hf 4f by 0.22 eV.", "substrate": {"about": "Its own lines are of a hole in a supercell of 96 atoms of the bulk crystal, at the slab's calculated lattice. The scales' crystals have lattices of their own, so even a pure metal's line can differ a little from the one that sets its scale.", "binding_energy_eV": {"Ni 2p3/2": {"r²SCAN": 853.74, "RPBE": 853.68, "PBEsol": 853.66}, "Si 2p3/2": {"r²SCAN": 99.57, "RPBE": 99.68, "PBEsol": 99.77}}, "clean_face's_work_function_eV": {"r²SCAN": 4.72, "RPBE": 4.54, "PBEsol": 4.73}, "work_function_with_the_species_in_r²SCAN_eV": 4.19}, "lines": [{"line": "S 2p3/2", "atom": "S1", "which_is": "S in C2H5S, bonded to C, and to 2 Si of the surface", "atoms_like_it_with_itself": 1, "bond_lengths_ang": {"C": [1.83], "surface Si": [2.3, 2.32]}, "height_over_the_clean_face's_outermost_heavy_atom_ang": 1.6, "binding_energy_eV": {"r²SCAN": 162.79, "RPBE": 162.77, "PBEsol": 162.82}, "shifts": [{"from": "free EtSH's S bonded to H and C", "eV": {"r²SCAN": -1.66, "RPBE": -1.85, "PBEsol": -1.67}, "initial-state_part_in_r²SCAN_eV": 1.86, "final-state_part_in_r²SCAN_eV": -3.52}], "in_r²SCAN": {"bader_charge_without_and_with_the_hole_e": [-0.73, -0.52], "species'_gain_of_bader_electrons_with_the_hole": 0.57, "correction_for_the_hole's_images_already_included_eV": -0.01}}, {"line": "C 1s", "atom": "C2", "which_is": "C in C2H5S, bonded to 2 H, C and S", "atoms_like_it_with_itself": 1, "bond_lengths_ang": {"H": [1.09, 1.1], "C": [1.51], "S": [1.83]}, "height_over_the_clean_face's_outermost_heavy_atom_ang": 2.7, "binding_energy_eV": {"r²SCAN": 285.01, "RPBE": 284.96, "PBEsol": 284.97}, "shifts": [{"from": "free EtSH's C bonded to 2 H, C and S", "eV": {"r²SCAN": -1.81, "RPBE": -1.97, "PBEsol": -1.88}, "initial-state_part_in_r²SCAN_eV": 1.01, "final-state_part_in_r²SCAN_eV": -2.82}], "in_r²SCAN": {"bader_charge_without_and_with_the_hole_e": [-0.07, -1.08], "species'_gain_of_bader_electrons_with_the_hole": 0.58, "correction_for_the_hole's_images_already_included_eV": -0.04}}, {"line": "C 1s", "atom": "C3", "which_is": "C in C2H5S, bonded to 3 H and C", "atoms_like_it_with_itself": 1, "bond_lengths_ang": {"H": [1.09, 1.09, 1.09], "C": [1.51]}, "height_over_the_clean_face's_outermost_heavy_atom_ang": 3.5, "binding_energy_eV": {"r²SCAN": 285.17, "RPBE": 285.18, "PBEsol": 285.12}, "shifts": [{"from": "free EtSH's C bonded to 3 H and C", "eV": {"r²SCAN": -1.01, "RPBE": -1.13, "PBEsol": -1.07}, "initial-state_part_in_r²SCAN_eV": 0.88, "final-state_part_in_r²SCAN_eV": -1.89}], "in_r²SCAN": {"bader_charge_without_and_with_the_hole_e": [0.11, -1.1], "species'_gain_of_bader_electrons_with_the_hole": 0.39, "correction_for_the_hole's_images_already_included_eV": -0.16}}, {"line": "Si 2p3/2", "atom": "Si4", "which_is": "surface Si bonded to 4 Ni, and to S of the species", "atoms_like_it_with_itself": 1, "bond_lengths_ang": {"Ni": [2.27, 2.31, 2.32, 2.34], "species S": [2.32]}, "height_over_the_clean_face's_outermost_heavy_atom_ang": 0.0, "binding_energy_eV": {"r²SCAN": 99.45, "RPBE": 99.53, "PBEsol": 99.65}, "shifts": [{"from": "the substrate's own line", "eV": {"r²SCAN": -0.11, "RPBE": -0.14, "PBEsol": -0.11}, "initial-state_part_in_r²SCAN_eV": 0.0, "final-state_part_in_r²SCAN_eV": -0.11}], "in_r²SCAN": {"bader_charge_without_and_with_the_hole_e": [0.73, -0.09], "correction_for_the_hole's_images_already_included_eV": 0.0}}, {"line": "Si 2p3/2", "atom": "Si5", "which_is": "surface Si bonded to H, 4 Ni and Si", "atoms_like_it_with_itself": 1, "bond_lengths_ang": {"H": [1.5], "Ni": [2.28, 2.33, 2.38, 2.38], "Si": [2.56]}, "height_over_the_clean_face's_outermost_heavy_atom_ang": 0.2, "binding_energy_eV": {"r²SCAN": 99.15, "RPBE": 99.24, "PBEsol": 99.34}, "shifts": [{"from": "the substrate's own line", "eV": {"r²SCAN": -0.42, "RPBE": -0.43, "PBEsol": -0.43}, "initial-state_part_in_r²SCAN_eV": -0.53, "final-state_part_in_r²SCAN_eV": 0.11}], "in_r²SCAN": {"bader_charge_without_and_with_the_hole_e": [0.95, 0.03], "correction_for_the_hole's_images_already_included_eV": 0.0}}, {"line": "Si 2p3/2", "atom": "Si6", "which_is": "surface Si bonded to 4 Ni and Si, and to S of the species", "atoms_like_it_with_itself": 1, "bond_lengths_ang": {"Ni": [2.25, 2.31, 2.37, 2.38], "Si": [2.48], "species S": [2.3]}, "height_over_the_clean_face's_outermost_heavy_atom_ang": 0.0, "binding_energy_eV": {"r²SCAN": 99.57, "RPBE": 99.64, "PBEsol": 99.75}, "shifts": [{"from": "the substrate's own line", "eV": {"r²SCAN": 0.0, "RPBE": -0.03, "PBEsol": -0.01}, "initial-state_part_in_r²SCAN_eV": -0.02, "final-state_part_in_r²SCAN_eV": 0.02}], "in_r²SCAN": {"bader_charge_without_and_with_the_hole_e": [0.71, -0.17], "correction_for_the_hole's_images_already_included_eV": 0.0}}], "agreement_of_the_functionals": {"shifts_whose_sign_they_agree_on": 5, "shifts_whose_sign_they_disagree_on": 0, "other_shifts_within_0.1_eV_of_zero_in_one_or_more": 1, "their_mean_span": "0.09 eV, or 11% of the shifts' mean size"}, "clean_face's_top_atoms'_binding_energies_in_r²SCAN_eV": ["Si bonded to 4 Ni and Si, 0.0 Å deep: 98.99", "Si bonded to 5 Ni, 0.0 Å deep: 99.49", "Si bonded to 6 Ni and Si, 1.7 Å deep: 99.35"], "structure": {"about": "In Å, with z along the outward normal. The atoms with lines are numbered, and the rest of the species and the slab's nearest atoms follow.", "cell_ang": [[10.179, 0.0, 0.0], [0.0, 11.095, 0.0], [0.0, 0.0, 21.0]], "atoms": ["S1 0.00 0.00 0.00", "C2 0.94 -1.16 1.06", "C3 2.02 -0.43 1.83", "Si4 1.31 1.01 -1.62", "Si5 -3.67 1.04 -1.49", "Si6 -1.05 -1.25 -1.62", "H 2.57 -1.14 2.45", "H 2.73 0.04 1.15", "H 1.60 0.34 2.48", "H 1.36 -1.93 0.39", "H 0.20 -1.64 1.71", "H -3.39 0.44 -0.14", "Ni -2.79 -2.68 -1.71", "Ni -0.35 2.56 -1.73", "Ni -5.40 2.50 -1.70", "Ni 2.25 3.12 -1.78", "Ni -0.26 -3.41 -1.77", "Ni 2.37 -0.41 -3.11", "Ni -2.85 3.20 -1.81", "Ni -0.18 0.23 -3.26", "Ni -2.70 -0.41 -3.11", "Ni -5.23 0.21 -3.08", "Ni 2.28 -2.66 -1.70", "Si 0.73 -1.96 -3.18", "Si -1.85 1.74 -3.17", "Si 3.29 1.75 -3.19", "Si 0.68 3.66 -3.31", "Si -1.85 -3.85 -3.31", "Si -4.43 3.64 -3.31", "Si 1.45 0.78 -4.89", "Si 4.00 -1.26 -1.60", "Si -1.13 -0.99 -4.92", "Si -3.66 0.76 -4.87", "Si -4.35 -1.97 -3.17", "Si 1.53 -4.81 -1.64"]}, "run_times": ["the ground state of a slab in VASP, in PBEsol and then RPBE and then r²SCAN (89 atoms): 1,617 s on 16 vCPUs (Intel Xeon).", "a core hole of a slab in VASP, in PBEsol and then RPBE and then r²SCAN, 6 runs (89 atoms): 1,218 to 2,333 s each on 16 vCPUs (AMD EPYC)."]}